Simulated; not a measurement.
{"material": "amorphous Ge₃₅Sb₂₀Se₄₅", "family": "selector and phase-change alloys", "design": {"base": "Se", "second": "Sb", "second_percent": 20, "third": "Ge", "third_percent": 35, "fourth": null, "fourth_percent": 0}, "nominal_atomic_percent": {"Ge": 35.0, "Sb": 20.0, "Se": 45.0}, "method": "One cell of this glass, which learned potentials quenched from the melt and DFT then relaxed. One cell's values scatter about the glass's. The melts were cooled under a load, which was chosen to bring six trial glasses near their measured densities. So fast a quench leaves more disorder than a real glass has, and the composition may really crystallise or unmix. VASP then calculated the cells in r²SCAN+rVV10 at one k-point, without spin. A cell counts as relaxed if no force is over 0.15 eV/Å. A learned potential proposes how the ions follow a strain or a field, and directions in which it slides are pinned. That can leave one cell's modulus a fifth too high. The moduli are Voigt's averages, an upper bound. Neighbours are counted within 0.4 Å of the sum of their covalent radii but not across four-membered rings, and their means are over the atoms. The mean bond length averages each kind of bond's median. The formation energy is from the elements' crystals and molecules, whose runs had their own cutoff and k-meshes, with no correction. The electrons' responses are plain r²SCAN's. The spectrum is of independent electrons on a finer mesh, with the empty bands raised by HSE06's shift. Tauc's line is fitted where α is 100,000 to 400,000 per cm. The index is at 1550 nm, from that spectrum alone. The index leaves out the defects' absorption, below the Tauc gap or under 0.25 eV in r²SCAN. A nearly gapless cell's index can be a fifth from the others'.", "check_against_measurements": {"summary": "Against measurements on chalcogenide films and glasses, this method's mean error, and its root-mean-square error in a change, were: density 3% low and 4% (32 cases, and 1 with no value); Young's modulus 14% low and 20% (32 cases); index 7% high and 11% (18 cases); dielectric constant κ 4% high and 24% (8 cases, and 2 with no value); Tauc gap 22% low and 29% (27 cases). Over amorphous materials of all sorts, they were 1% high and 2% for 50 bond lengths, and 1% high and 13% for 53 coordination numbers. Between like materials the Tauc gap did no better than predicting no change. There were too few cases to judge dielectric constant κ. No formation energy or thermal conductivity was compared.", "properties": {"density": {"bar": "met", "least_change_taken_as_resolved": "10%"}, "Young's modulus": {"bar": "missed, with an error in a change of 20%, against a bar of 13% and 44% for predicting no change", "least_change_taken_as_resolved": "22%"}, "refractive index": {"bar": "missed, with an error in a change of 11%, against a bar of 3.5% and 22% for predicting no change", "least_change_taken_as_resolved": "13%"}, "mean bond length": {"bar": "missed, with an error in a change of 2.7% among films, against a bar of 2% and 22% for predicting no change", "least_change_taken_as_resolved": "4%"}, "mean coordination number": {"bar": "missed, with an error in a change of 13% (15% among films), against a bar of 10% and 69% for predicting no change", "least_change_taken_as_resolved": "17%"}}, "failed": {"Tauc gap, between like materials": "an error in a change of 29%, against a bar of 9% and 24% for predicting no change"}}, "atoms_in_the_cell": {"Ge": 35, "Sb": 20, "Se": 45}, "density_g_per_cm3": 5.068, "youngs_modulus_gpa": 25.95, "mean_coordination": 3.04, "mean_bond_length_angstrom": 2.551, "formation_energy_ev_per_atom": -0.107, "static_dielectric_constant": 24.044, "refractive_index": 3.715, "tauc_gap_ev": 0.756, "bulk_modulus_gpa": 20.727, "shear_modulus_gpa": 10.048, "electronic_dielectric_constant": 12.057, "hse06_gap_between_levels_at_gamma_ev": 1.068, "failures": [], "structure_from_the_learned_potential": {"cubic_cell_side_angstrom": 14.111, "positions_angstrom": {"Ge": [[11.947, 3.624, 6.129], [2.28, 5.269, 12.106], [3.601, 0.115, 5.706], [11.606, 4.019, 12.192], [0.034, 0.64, 11.584], [10.258, 8.379, 8.637], [10.813, 2.185, 4.344], [3.47, 5.256, 1.327], [1.451, 12.166, 1.303], [2.888, 5.79, 5.078], [4.973, 11.377, 0.484], [2.296, 0.088, 12.481], [11.637, 11.726, 8.97], [10.494, 13.069, 7.221], [9.397, 2.922, 12.717], [12.916, 10.107, 7.609], [1.324, 12.65, 8.439], [13.576, 12.803, 10.12], [6.614, 0.744, 13.571], [9.588, 0.862, 10.006], [13.547, 12.39, 14.014], [14.014, 6.688, 14.042], [6.281, 12.129, 6.105], [2.846, 5.611, 8.428], [10.244, 12.557, 4.765], [11.746, 1.882, 9.269], [12.415, 13.026, 3.552], [11.244, 6.013, 3.11], [0.411, 3.513, 6.02], [8.759, 5.743, 6.439], [4.878, 7.853, 7.389], [8.595, 11.121, 3.21], [12.008, 9.545, 1.957], [6.36, 13.757, 11.336], [10.302, 6.736, 13.748]], "Sb": [[9.264, 0.586, 13.999], [5.336, 13.796, 1.577], [5.815, 3.272, 13.079], [1.004, 0.055, 6.263], [8.856, 6.207, 9.195], [7.23, 10.584, 9.279], [6.629, 7.886, 10.05], [7.548, 4.078, 3.78], [2.606, 10.076, 0.106], [3.995, 12.863, 9.28], [13.917, 9.195, 3.926], [8.085, 10.365, 13.382], [13.732, 3.071, 10.67], [0.758, 11.923, 3.839], [1.54, 2.258, 3.8], [2.611, 0.42, 1.012], [9.051, 10.236, 7.085], [4.361, 8.719, 3.385], [14.061, 10.831, 11.828], [0.913, 4.383, 1.742]], "Se": [[7.765, 6.581, 4.415], [3.9, 6.444, 13.4], [12.575, 7.917, 8.424], [11.63, 11.925, 1.347], [8.182, 2.665, 10.644], [11.018, 3.934, 8.299], [12.21, 0.693, 7.256], [10.008, 3.728, 2.681], [1.296, 2.16, 7.808], [4.759, 3.223, 1.307], [12.192, 4.872, 0.256], [4.994, 0.469, 7.594], [1.565, 3.314, 13.177], [4.055, 2.128, 4.498], [8.059, 4.493, 13.859], [4.351, 12.228, 4.576], [9.085, 0.569, 4.244], [11.144, 5.912, 5.642], [7.911, 8.008, 12.419], [7.376, 9.885, 5.059], [5.037, 10.64, 7.757], [10.955, 6.194, 11.414], [3.044, 7.835, 9.069], [12.632, 1.262, 3.043], [2.124, 8.389, 2.159], [3.076, 8.295, 5.619], [3.19, 4.137, 10.2], [9.814, 9.004, 2.641], [13.698, 5.75, 3.662], [9.574, 13.333, 11.773], [6.542, 9.75, 1.313], [8.508, 14.038, 8.12], [4.975, 6.211, 2.95], [2.424, 11.798, 11.884], [1.154, 10.419, 7.604], [0.43, 6.658, 11.626], [4.581, 5.155, 6.857], [8.187, 3.426, 6.195], [11.873, 10.079, 5.453], [12.941, 0.553, 13.616], [5.839, 11.36, 12.284], [3.999, 0.921, 11.082], [12.231, 8.602, 13.826], [10.311, 10.185, 10.325], [0.893, 5.704, 6.972]]}}, "structure_relaxed_by_dft": {"cubic_cell_side_angstrom": 14.086, "positions_angstrom": {"Ge": [[11.996, 3.373, 6.234], [2.395, 5.268, 12.074], [3.464, 0.175, 5.799], [11.598, 3.899, 12.198], [0.087, 0.705, 11.548], [10.422, 8.573, 9.057], [10.683, 2.224, 4.363], [3.615, 5.391, 1.322], [1.291, 12.088, 1.292], [3.001, 5.921, 4.953], [4.764, 11.096, 0.361], [2.308, 14.084, 12.418], [11.705, 11.83, 8.855], [9.933, 12.218, 7.163], [9.324, 2.908, 12.628], [12.963, 10.074, 7.607], [1.371, 12.673, 8.393], [13.594, 12.91, 10.026], [6.532, 0.661, 13.654], [9.543, 0.667, 9.974], [13.401, 12.366, 13.92], [13.983, 6.546, 0.032], [6.27, 12.051, 5.644], [3.104, 5.716, 8.316], [9.858, 12.582, 4.662], [11.683, 1.762, 9.2], [12.121, 12.93, 3.503], [11.283, 6.074, 3.286], [0.461, 3.642, 6.007], [8.971, 5.924, 6.625], [5.287, 7.918, 7.017], [8.434, 11.153, 2.896], [11.886, 9.509, 1.946], [6.41, 13.742, 11.359], [10.304, 6.618, 13.9]], "Sb": [[9.181, 0.656, 0.005], [5.261, 13.503, 1.602], [5.691, 3.199, 13.147], [0.85, 0.206, 6.344], [8.914, 6.336, 9.464], [7.259, 10.459, 9.271], [6.626, 7.897, 10.571], [7.484, 4.168, 4.121], [2.303, 9.929, 0.048], [4.028, 12.792, 9.222], [13.807, 9.158, 3.897], [7.987, 10.617, 13.542], [13.646, 3.077, 10.527], [0.553, 11.929, 3.838], [1.556, 2.285, 3.769], [2.577, 0.331, 1.002], [8.971, 9.661, 7.107], [4.258, 9.019, 3.211], [13.861, 10.849, 11.663], [1.069, 4.41, 1.722]], "Se": [[7.784, 6.674, 4.643], [4.096, 6.453, 13.287], [12.682, 7.951, 8.639], [11.447, 11.857, 1.226], [8.156, 2.523, 10.55], [11.116, 3.982, 8.383], [12.051, 0.803, 7.08], [9.835, 3.868, 2.787], [1.366, 2.279, 7.845], [4.927, 3.355, 1.49], [12.158, 4.661, 0.328], [4.996, 0.477, 7.578], [1.827, 3.284, 13.186], [4.049, 2.082, 4.448], [7.93, 4.59, 13.537], [3.99, 12.196, 4.665], [8.85, 0.683, 4.375], [11.306, 5.954, 5.766], [8.663, 8.508, 12.229], [6.889, 9.955, 4.414], [5.254, 10.645, 7.551], [11.031, 6.134, 11.51], [3.703, 7.886, 9.009], [12.434, 1.184, 3.046], [1.884, 8.261, 2.084], [3.226, 8.408, 5.554], [3.16, 4.168, 10.094], [9.681, 8.984, 2.615], [13.719, 5.514, 3.766], [9.541, 13.28, 11.932], [6.256, 9.267, 0.834], [8.364, 13.79, 8.146], [5.071, 6.518, 2.889], [2.355, 11.704, 11.817], [1.227, 10.446, 7.484], [0.49, 6.629, 11.703], [4.723, 5.136, 6.685], [8.325, 3.575, 6.49], [11.783, 9.935, 5.511], [12.917, 0.597, 13.573], [5.767, 11.352, 12.166], [4.032, 0.839, 10.988], [12.204, 8.464, 13.859], [10.727, 10.457, 10.595], [1.073, 5.873, 6.938]]}}, "run_times": ["melt and quench on a learned NEP in LAMMPS, and an anneal on PET-MAD-S 1.6, 6 runs (100 atoms): 1,233 to 1,343 s each on 4 vCPUs (AMD EPYC).", "r²SCAN+rVV10 relaxation in VASP, 6 runs (100 atoms): 557 to 1,734 s each on 16 vCPUs (AMD EPYC).", "r²SCAN response to a field in VASP, 4 runs (100 atoms): 2,165 to 5,392 s each on 16 vCPUs (AMD EPYC).", "r²SCAN+rVV10 force constants in VASP, 4 runs (100 atoms): 518 to 764 s each on 16 vCPUs (AMD EPYC).", "r²SCAN+rVV10 elastic constants in VASP, 6 runs (100 atoms): 905 to 1,393 s each on 16 vCPUs (AMD EPYC).", "HSE06 levels in VASP, 4 runs (100 atoms): 218 to 259 s each on 16 vCPUs (AMD EPYC).", "r²SCAN optical spectrum in VASP, 4 runs (100 atoms): 430 to 643 s each on 16 vCPUs (AMD EPYC, Intel Xeon)."]}